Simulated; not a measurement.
{"formula": "Sr2B2O5", "space_group": "P-1", "property": "Bader charges", "method": {"name": "r²SCAN, with Bader's analysis of the density", "program": "our DFT code", "known_error": "In our tests on over 100 crystals, our DFT code's and VASP's mean charges of an element differed by 0.01 e in the median, and by about 0.3 e at most, in perchlorates, where our DFT code's match a calculation with all the electrons."}, "notes": ["Sites are numbered by element in the order of the structure's list, and are given only where an element's atoms differ by 0.05 e or more.", "A Bader charge is not an oxidation state: in a salt it's usually smaller, and in an alloy it also counts how the atoms share the space.", "Our own script averages the atoms' charges, and gives any maximum of the density on a bond between two like atoms of a non-metal or metalloid to those atoms.", "The remaining notes are on the crystal's structure and ground state.", "The gap in r²SCAN is typically 20 to 30% too narrow, by our tests."], "caution": "The crystal's structure or ground state is in some doubt; see the notes after the results.", "structure": {"cell": {"a": 3.87, "b": 6.471, "c": 10.507, "alpha": 106.22, "beta": 90.53, "gamma": 91.65}, "sites": [["Sr", "2i", 0.2194, 0.3324, 0.0831], ["Sr", "2i", 0.2524, 0.7647, 0.6111], ["B", "2i", 0.3284, 0.3449, 0.6708], ["B", "2i", 0.3288, 0.8753, 0.1959], ["O", "2i", 0.2185, 0.0802, 0.2209], ["O", "2i", 0.2487, 0.3305, 0.5423], ["O", "2i", 0.2721, 0.5257, 0.7701], ["O", "2i", 0.2893, 0.7223, 0.078], ["O", "2i", 0.4919, 0.1642, 0.6939]], "relaxed_in": "r²SCAN", "starting_structure": "a guess, made by putting other elements into another crystal's structure, and relaxing or resizing it with learned potentials"}, "values": {"mean_charges_e": {"Sr": 1.66, "B": 2.4, "O": -1.62}, "charges_of_unlike_sites_e": {"O1": -1.62, "O2": -1.61, "O3": -1.61, "O4": -1.62, "O5": -1.66}, "mean_basin_volumes_Å3": {"Sr": 17.7, "B": 1.7, "O": 17.5}}, "ground_state": {"method": "r²SCAN", "program": "our DFT code", "energy_above_hull_meV_per_atom": 12, "magnetic_order": "none"}, "notes_on_the_results": {"notes": ["The remaining notes are on the crystal's structure and ground state.", "Another structure of this formula, a measured one (COD 1510800) in space group P2_1/c, lies 8 meV per atom below the crystal."]}, "run_times": {"this_property": ["Our DFT code, r²SCAN single point with Bader charges (18 atoms, 150 k-points): 13 s on 16 vCPUs (AMD EPYC)."]}}